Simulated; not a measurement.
{"series": "Capture at the levels of N_O in Hf₀.₅Zr₀.₅O₂ in hafnia's polar orthorhombic form, with Hf and Zr in alternate (001) planes", "what_changes": "the charge", "about": "These values are gathered from the members' own records, and the series may have further members that aren't given here. A pair of members is compared in the methods that have both. The methods disagree on it if two put it in opposite orders, each by more than any stated margin, and it's otherwise too close to tell if one is within that margin. Signs are counted likewise. A percentage is null where the mean size is within the margin. Agreement between methods doesn't show that they're right.", "quantities": [{"quantity": "the level above the valence band, in eV", "methods_and_checks": ["DFT, in supercells of 120 to 224 sites, with the screened hybrid HSE06, r²SCAN with 1/ε∞ of exact exchange (DD-r²SCAN), the middle-range hybrid HISS and plain r²SCAN. Each has its own band edges and its own curves, along the line between the two charges' minima. A small v is a vacancy. HSE06's levels passed their lab check, missing 55 measured ones, mostly in Si, Ge and GaN, by 0.13 eV on average (10% of the gap), while HISS's and r²SCAN's failed it. HSE06's differences within a host missed by 0.14 eV, nearly their own mean size, its only three in oxides were about 0.4 eV too shallow, and no gate oxide or silicon nitride was checked."], "members": [{"member": "(+6/+5)", "note": "+6 is never the stable charge. Its own record has further notes. At charges of +5 and above the search for structures is much less sure in this polar host. In N_O(+6), N has left its site. In N_O(+5), N has left its site. It's outside the gap in r²SCAN.", "HSE06": 0.07, "DD-r²SCAN": 0.47, "HISS": 0.57, "r²SCAN": -0.55}, {"member": "(+4/+3)", "note": "+4 is never the stable charge. Its own record has further notes. In N_O(+4), N has left its site. In N_O(+3), N has left its site.", "HSE06": 1.13, "DD-r²SCAN": 1.48, "HISS": 1.65, "r²SCAN": 0.35}, {"member": "(+3/+2)", "note": "Its own record has further notes. In N_O(+3), N has left its site.", "HSE06": 1.75, "DD-r²SCAN": 1.89, "HISS": 2.21, "r²SCAN": 0.82}, {"member": "(+1/0)", "note": "0 is never the stable charge. Its own record has further notes.", "HSE06": 1.89, "HISS": 2.32, "r²SCAN": 0.9}]}, {"quantity": "the mean of the two charges' relaxation energies, in eV", "methods_and_checks": ["DFT, in supercells of 120 to 224 sites, with the screened hybrid HSE06, r²SCAN with 1/ε∞ of exact exchange (DD-r²SCAN), the middle-range hybrid HISS and plain r²SCAN. Each has its own band edges and its own curves, along the line between the two charges' minima. A small v is a vacancy. These missed their lab check: 20 in HSE06, mostly in GaN, were too large by 0.17 eV on average (53% of their mean), as an offset and not a factor, though changes within a host were good to 28%."], "members": [{"member": "(+6/+5)", "note": "+6 is never the stable charge. Its own record has further notes. At charges of +5 and above the search for structures is much less sure in this polar host. In N_O(+6), N has left its site. In N_O(+5), N has left its site. HSE06's, DD-r²SCAN's and r²SCAN's rest on an extended curve.", "HSE06": 1.19, "DD-r²SCAN": 1.3, "HISS": 1.42}, {"member": "(+4/+3)", "note": "+4 is never the stable charge. Its own record has further notes. In N_O(+4), N has left its site. In N_O(+3), N has left its site. r²SCAN's rests on an extended curve.", "HSE06": 1.42, "DD-r²SCAN": 1.47, "HISS": 1.57, "r²SCAN": 1.21}, {"member": "(+3/+2)", "note": "Its own record has further notes. In N_O(+3), N has left its site. r²SCAN's rests on an extended curve.", "HSE06": 2.95, "DD-r²SCAN": 3.08, "HISS": 3.29, "r²SCAN": 2.61}, {"member": "(+1/0)", "note": "0 is never the stable charge. Its own record has further notes. HSE06's, DD-r²SCAN's, HISS's and r²SCAN's rest on an extended curve.", "HSE06": 3.21, "DD-r²SCAN": 3.36, "HISS": 3.63, "r²SCAN": 2.8}]}, {"quantity": "the classical barrier to capturing an electron, in eV, where the level is in the gap and the curves give one under 2.5", "methods_and_checks": ["DFT, in supercells of 120 to 224 sites, with the screened hybrid HSE06, r²SCAN with 1/ε∞ of exact exchange (DD-r²SCAN), the middle-range hybrid HISS and plain r²SCAN. Each has its own band edges and its own curves, along the line between the two charges' minima. A small v is a vacancy. These missed their lab check: half of 16 in HSE06 were 0.12 to 2.3 eV where the measured activation energy is under 0.09, so a high one doesn't show that the real capture is slow."], "members": [{"member": "(+6/+5)", "note": "+6 is never the stable charge. Its own record has further notes. At charges of +5 and above the search for structures is much less sure in this polar host. In N_O(+6), N has left its site. In N_O(+5), N has left its site. HSE06's is over 2.5."}, {"member": "(+4/+3)", "note": "+4 is never the stable charge. Its own record has further notes. In N_O(+4), N has left its site. In N_O(+3), N has left its site."}, {"member": "(+3/+2)", "note": "Its own record has further notes. In N_O(+3), N has left its site. HSE06's, DD-r²SCAN's, HISS's and r²SCAN's rest on an extended curve.", "HSE06": 0.0, "DD-r²SCAN": 0.0, "HISS": 0.01, "r²SCAN": 0.0}, {"member": "(+1/0)", "note": "0 is never the stable charge. Its own record has further notes. HSE06's, DD-r²SCAN's, HISS's and r²SCAN's rest on an extended curve.", "HSE06": 0.03, "DD-r²SCAN": 0.01, "HISS": 0.05, "r²SCAN": 0.03}]}, {"quantity": "the classical barrier to capturing a hole, in eV, where the level is in the gap and the curves give one under 2.5", "methods_and_checks": ["DFT, in supercells of 120 to 224 sites, with the screened hybrid HSE06, r²SCAN with 1/ε∞ of exact exchange (DD-r²SCAN), the middle-range hybrid HISS and plain r²SCAN. Each has its own band edges and its own curves, along the line between the two charges' minima. A small v is a vacancy. These missed their lab check: half of 16 in HSE06 were 0.12 to 2.3 eV where the measured activation energy is under 0.09, so a high one doesn't show that the real capture is slow."], "members": [{"member": "(+6/+5)", "note": "+6 is never the stable charge. Its own record has further notes. At charges of +5 and above the search for structures is much less sure in this polar host. In N_O(+6), N has left its site. In N_O(+5), N has left its site."}, {"member": "(+4/+3)", "note": "+4 is never the stable charge. Its own record has further notes. In N_O(+4), N has left its site. In N_O(+3), N has left its site. DD-r²SCAN's rests on an extended curve.", "HSE06": 0.01, "DD-r²SCAN": 0.0, "HISS": 0.0}, {"member": "(+3/+2)", "note": "Its own record has further notes. In N_O(+3), N has left its site."}, {"member": "(+1/0)", "note": "0 is never the stable charge. Its own record has further notes.", "HSE06": 0.05, "DD-r²SCAN": 0.01, "HISS": 0.01}]}]}